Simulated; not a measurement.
{"material": "amorphous SiO₂/largely crystalline HfO₂ with an oxide layer of 75% Mg and 25% Ga", "family": "dipole layers between amorphous silica and largely crystalline hafnia", "design": {"dopant": "Ga", "codopant": "Mg", "share": 75}, "added_cations_1e14_per_cm2": {"Ga": 1.81, "Mg": 5.44}, "method": "Learned potentials made this structure. NEP89 quenched the two films, and PET-MAD relaxed them, and then, with every mass set to 25 u, melted the middle of the stack at 5000 K, held it at 3200 K for 4.5 ps, cooled it to 1400 K in 9 ps and then to 100 K, and relaxed it. r²SCAN at 500 eV (PAW, Γ point, dipole correction) then relaxed it for up to 12 steps, towards 0.12 eV/Å. Atoms tagged 0 stayed where the potentials put them, and those tagged 2 moved as one body. The undoped stacks' and crystalline oxides' values were calculated beforehand in the DFT code, with the same PAW files. A threshold shift is the vacuum step of a blank, which is the same stack with a layer of HfO₂, less this stack's.", "check_against_measurements": "This method missed its check: for six elements, differences between mean shifts were 0.32 V off, where 0.25 was allowed and predicting no change gives 0.44. That supports a large change's direction, and not its size. The other quantities are unchecked. No measured shift was compared for Ga.", "limits": "There is no silicon channel, gate metal or fixed charge, and the layer was put at the interface by hand. The potentials have no explicit long-range electrostatics. PET-MAD's energies favour large dipoles more than r²SCAN's do, so it probably exaggerates differences between layers. The slab's free faces can set its gap. The melt's height is fixed by an assumed volume for each oxide, which the added thickness mostly repeats.", "note": "This is one small glass. Its step scatters from glass to glass by 0.6 to 1.2 V, depending on the layer, so only the mean of many is a prediction. A state's shares are as the DFT code divides it among the atoms, and another division would give other shares.", "zero_of_the_shifts": "The blank only adds HfO₂ to HfO₂, which should shift nothing, yet its vacuum step lies 0.26 ± 0.05 V from that of the stack with no layer, for an unknown cause. So the zero of these shifts is unsure by about that much, and those from the blank were mostly more negative than the measured ones. This layer's mean shift is negative from the blank and positive from the stack with no layer, so the calculation doesn't show which way it moves a threshold.", "threshold_shift_of_all_cells_V": {"mean": -0.257, "standard_error": 0.077, "cells": 128, "mean_from_the_stack_with_no_layer": 0.007}, "r2SCAN": {"vacuum_step_hafnia_less_silica_eV": -1.722, "slab_gap_eV": 3.905, "highest_filled_state_shares": {"Si": 0.04, "O": 0.95, "Hf": 0.0, "Mg": 0.01, "Ga": 0.0}, "lowest_empty_state_shares": {"Si": 0.0, "O": 0.4, "Hf": 0.59, "Mg": 0.0, "Ga": 0.0}, "threshold_shift_V": -0.11, "largest_force_left_eV_per_angstrom": 0.089, "dopants": {"Ga": {"effective_coordination_number": 3.93, "oxygen_bond_angstrom": 1.831, "share_of_its_oxygens_on_Si": 0.57, "share_of_its_oxygens_on_Hf": 0.43}, "Mg": {"effective_coordination_number": 4.13, "oxygen_bond_angstrom": 2.003, "share_of_its_oxygens_on_Si": 0.55, "share_of_its_oxygens_on_Hf": 0.65}}, "Si_O_Si_bridges": 38, "oxygens_on_one_Si": 20, "O_O_bonds": 0}, "structure_from_the_learned_potentials": {"cell_angstrom": [10.5, 10.5, 28.0], "elements": "Si O O O O Si O Si O O O O O O O O Si O O O O Si Si O Si Si Si Si O O O O O O O O O Si O O O Si Si O O O Si O Si Si Si Si O O Si O O O O O O O Si Si O O Si Si O Si O O Hf O O O Hf O O Hf O Hf Hf Hf O O O Hf Hf Hf O O O O O O O O O O O Hf O Hf Hf O O O Hf Hf O Hf O Hf O O O O O Hf Hf O O O O O Hf O O O O Hf Hf O Hf O O O O O O O Hf Hf Mg Ga Ga O O Mg O O O O Mg O Mg Mg Mg O O", "tags": "11111001100110100000000001110111011111111100100110011011011010110000000121211111112121121212121212212222112111111121222221222111221221112222122211111111111111111", "positions_angstrom": [[9.88, 8.818, 14.215], [5.99, 3.995, 10.979], [5.618, 8.784, 13.57], [10.494, 7.317, 14.258], [4.042, 0.096, 10.237], [8.188, 0.898, 6.703], [1.486, 5.811, 5.054], [2.69, 10.292, 11.09], [10.345, 7.274, 11.267], [5.612, 6.841, 7.05], [10.018, 4.666, 8.313], [8.182, 3.319, 9.591], [6.063, 6.229, 15.774], [2.063, 1.444, 7.674], [8.913, 9.163, 10.139], [3.98, 1.221, 5.725], [5.26, 0.381, 6.296], [0.76, 6.857, 7.369], [5.217, 0.581, 7.897], [10.128, 4.132, 5.807], [8.543, 2.496, 7.03], [6.962, 6.324, 7.849], [1.515, 7.2, 5.963], [6.756, 0.891, 5.891], [4.861, 9.972, 9.005], [10.271, 5.782, 14.702], [9.457, 2.475, 10.179], [8.161, 1.389, 12.581], [9.312, 0.175, 5.729], [2.434, 0.883, 12.254], [8.289, 5.331, 11.241], [6.213, 4.801, 13.63], [3.102, 7.544, 6.177], [9.982, 9.383, 12.677], [4.471, 1.339, 14.902], [2.719, 8.756, 11.655], [6.271, 9.424, 9.62], [5.076, 5.567, 14.663], [1.513, 10.343, 9.917], [10.313, 1.684, 9.048], [6.57, 5.5, 9.15], [4.407, 10.356, 15.668], [1.259, 4.335, 5.767], [4.125, 8.691, 8.312], [1.404, 5.82, 9.691], [7.865, 5.227, 6.984], [2.407, 1.551, 6.044], [8.28, 8.978, 14.626], [7.133, 9.057, 13.366], [0.943, 5.465, 8.19], [9.067, 4.085, 7.062], [7.753, 9.165, 9.011], [7.28, 0.134, 12.926], [0.387, 9.993, 7.593], [9.254, 8.415, 11.532], [9.336, 1.811, 13.654], [1.448, 0.438, 5.348], [8.741, 1.327, 11.102], [7.244, 2.749, 12.869], [7.754, 7.709, 8.282], [10.467, 3.307, 11.132], [8.077, 10.421, 8.048], [7.329, 4.586, 10.256], [5.859, 3.636, 12.513], [0.643, 8.482, 5.41], [5.111, 9.277, 5.972], [0.287, 9.986, 5.97], [4.492, 8.036, 6.855], [2.027, 2.975, 5.31], [0.948, 0.635, 8.594], [1.867, 4.512, 7.27], [4.466, 2.944, 12.731], [8.347, 9.6, 21.408], [7.961, 4.407, 17.589], [4.466, 9.593, 22.894], [8.575, 2.512, 19.312], [10.074, 0.996, 18.666], [8.771, 0.762, 17.12], [5.241, 2.819, 17.687], [1.878, 6.263, 17.401], [6.378, 0.627, 18.446], [4.443, 7.716, 18.819], [0.512, 0.839, 22.504], [1.709, 9.579, 16.715], [7.232, 0.851, 21.124], [6.206, 8.176, 18.138], [7.831, 8.076, 12.248], [5.764, 0.846, 22.518], [7.186, 6.293, 17.392], [3.104, 6.084, 21.413], [3.128, 6.092, 19.242], [1.657, 9.586, 22.932], [8.762, 5.574, 15.296], [4.466, 6.088, 22.895], [5.534, 5.762, 18.499], [1.659, 6.084, 22.932], [5.91, 9.957, 16.021], [6.912, 6.1, 22.946], [1.661, 2.585, 22.931], [0.659, 7.846, 17.0], [4.516, 4.344, 20.93], [0.514, 7.837, 22.509], [4.512, 0.841, 20.932], [0.513, 4.336, 22.508], [1.266, 3.122, 16.366], [3.149, 7.874, 17.277], [4.469, 2.596, 22.887], [4.348, 4.261, 15.337], [8.331, 3.73, 14.589], [9.875, 7.943, 18.698], [0.398, 5.975, 18.683], [4.476, 0.879, 18.816], [2.657, 4.31, 17.385], [9.503, 4.399, 18.857], [9.759, 0.851, 20.921], [3.347, 2.495, 19.358], [9.764, 7.845, 20.925], [4.516, 7.836, 20.936], [9.716, 9.6, 22.879], [5.763, 4.346, 22.52], [8.35, 6.1, 21.413], [0.929, 5.299, 15.781], [7.234, 7.848, 21.128], [6.912, 2.597, 22.94], [6.909, 9.597, 22.937], [8.644, 9.619, 19.218], [4.175, 4.276, 18.734], [3.68, 9.568, 19.348], [1.986, 0.836, 21.116], [9.718, 6.094, 22.886], [0.365, 2.982, 18.3], [8.348, 2.6, 21.409], [3.102, 9.587, 21.415], [0.999, 1.099, 16.803], [7.367, 9.681, 17.405], [0.671, 9.752, 18.579], [9.761, 4.348, 20.924], [1.99, 7.835, 21.123], [7.234, 4.353, 21.129], [1.986, 4.336, 21.118], [1.82, 2.588, 14.416], [9.72, 2.596, 22.881], [5.765, 7.844, 22.522], [3.102, 2.588, 21.41], [9.866, 1.04, 15.476], [5.255, 2.814, 15.81], [3.274, 1.884, 13.53], [10.248, 4.723, 13.44], [9.872, 3.076, 15.72], [3.807, 8.26, 13.426], [3.215, 9.488, 14.985], [3.976, 6.445, 13.959], [8.517, 7.913, 17.207], [7.065, 2.679, 15.668], [10.183, 5.304, 11.224], [0.25, 9.784, 15.177], [7.322, 2.412, 17.727], [0.466, 2.879, 12.979], [1.595, 7.567, 10.524], [8.479, 6.271, 19.283], [3.589, 0.257, 17.066]]}, "structure_after_r2SCAN": {"cell_angstrom": [10.5, 10.5, 28.0], "elements": "Si O O O O Si O Si O O O O O O O O Si O O O O Si Si O Si Si Si Si O O O O O O O O O Si O O O Si Si O O O Si O Si Si Si Si O O Si O O O O O O O Si Si O O Si Si O Si O O Hf O O O Hf O O Hf O Hf Hf Hf O O O Hf Hf Hf O O O O O O O O O O O Hf O Hf Hf O O O Hf Hf O Hf O Hf O O O O O Hf Hf O O O O O Hf O O O O Hf Hf O Hf O O O O O O O Hf Hf Mg Ga Ga O O Mg O O O O Mg O Mg Mg Mg O O", "tags": "11111001100110100000000001110111011111111100100110011011011010110000000121211111112121121212121212212222112111111121222221222111221221112222122211111111111111111", "positions_angstrom": [[9.62, 8.658, 14.205], [5.854, 3.924, 10.919], [5.423, 8.631, 13.465], [10.178, 7.141, 14.273], [4.02, 0.051, 10.25], [8.188, 0.898, 6.703], [1.486, 5.811, 5.054], [2.648, 10.215, 11.062], [10.239, 7.167, 11.25], [5.612, 6.841, 7.05], [10.018, 4.666, 8.313], [8.11, 3.285, 9.562], [5.735, 6.082, 15.739], [2.063, 1.444, 7.674], [8.893, 9.127, 10.141], [3.98, 1.221, 5.725], [5.26, 0.381, 6.296], [0.76, 6.857, 7.369], [5.217, 0.581, 7.897], [10.128, 4.132, 5.807], [8.543, 2.496, 7.03], [6.962, 6.324, 7.849], [1.515, 7.2, 5.963], [6.756, 0.891, 5.891], [4.861, 9.972, 9.005], [9.936, 5.611, 14.714], [9.367, 2.41, 10.151], [7.956, 1.256, 12.488], [9.312, 0.175, 5.729], [2.321, 0.755, 12.244], [8.161, 5.224, 11.289], [5.996, 4.625, 13.614], [3.102, 7.544, 6.177], [9.832, 9.243, 12.693], [4.164, 1.186, 14.892], [2.644, 8.672, 11.598], [6.269, 9.426, 9.619], [4.809, 5.397, 14.592], [1.495, 10.319, 9.889], [10.282, 1.66, 9.039], [6.547, 5.495, 9.143], [4.081, 10.193, 15.638], [1.259, 4.335, 5.767], [4.125, 8.691, 8.312], [1.392, 5.774, 9.694], [7.865, 5.227, 6.984], [2.407, 1.551, 6.044], [8.018, 8.87, 14.551], [6.93, 8.918, 13.244], [0.943, 5.465, 8.19], [9.067, 4.085, 7.062], [7.745, 9.166, 9.004], [7.079, -0.019, 12.758], [0.387, 9.993, 7.593], [9.143, 8.306, 11.508], [9.078, 1.655, 13.623], [1.448, 0.438, 5.348], [8.613, 1.258, 11.04], [7.018, 2.594, 12.792], [7.754, 7.709, 8.282], [10.349, 3.228, 11.139], [8.077, 10.421, 8.048], [7.225, 4.523, 10.249], [5.655, 3.509, 12.436], [0.643, 8.482, 5.41], [5.111, 9.277, 5.972], [0.287, 9.986, 5.97], [4.492, 8.036, 6.855], [2.027, 2.975, 5.31], [0.948, 0.635, 8.594], [1.867, 4.512, 7.27], [4.256, 2.827, 12.651], [7.988, 9.407, 21.386], [7.597, 4.216, 17.558], [4.107, 9.4, 22.872], [8.212, 2.322, 19.292], [9.723, 0.818, 18.648], [8.426, 0.577, 17.108], [4.903, 2.636, 17.662], [1.518, 6.071, 17.416], [6.018, 0.436, 18.436], [4.086, 7.526, 18.792], [0.153, 0.645, 22.483], [1.387, 9.392, 16.729], [6.873, 0.658, 21.103], [5.854, 7.99, 18.125], [7.693, 7.949, 12.157], [5.404, 0.653, 22.497], [6.832, 6.112, 17.37], [2.745, 5.891, 21.392], [2.766, 5.902, 19.229], [1.298, 9.393, 22.911], [8.428, 5.389, 15.289], [4.107, 5.894, 22.874], [5.162, 5.578, 18.453], [1.3, 5.89, 22.911], [5.582, 9.79, 15.998], [6.552, 5.906, 22.925], [1.302, 2.391, 22.91], [0.322, 7.667, 17.022], [4.157, 4.15, 20.909], [0.155, 7.643, 22.488], [4.153, 0.648, 20.911], [0.154, 4.143, 22.486], [0.937, 2.933, 16.355], [2.811, 7.668, 17.248], [4.11, 2.402, 22.866], [4.066, 4.098, 15.267], [8.025, 3.546, 14.558], [9.507, 7.759, 18.674], [0.021, 5.781, 18.678], [4.122, 0.688, 18.796], [2.332, 4.124, 17.355], [9.13, 4.21, 18.834], [9.4, 0.657, 20.899], [2.998, 2.305, 19.335], [9.404, 7.652, 20.904], [4.157, 7.642, 20.914], [9.357, 9.406, 22.857], [5.404, 4.153, 22.499], [7.99, 5.906, 21.392], [0.576, 5.124, 15.808], [6.875, 7.654, 21.106], [6.553, 2.404, 22.919], [6.55, 9.404, 22.916], [8.275, 9.426, 19.207], [3.825, 4.083, 18.709], [3.299, 9.379, 19.317], [1.626, 0.643, 21.095], [9.359, 5.901, 22.865], [0.004, 2.81, 18.284], [7.988, 2.407, 21.388], [2.743, 9.394, 21.394], [0.676, 0.918, 16.812], [7.01, 9.493, 17.39], [0.3, 9.573, 18.57], [9.402, 4.155, 20.903], [1.631, 7.641, 21.102], [6.875, 4.16, 21.108], [1.627, 4.142, 21.097], [1.569, 2.457, 14.418], [9.361, 2.403, 22.859], [5.406, 7.65, 22.501], [2.743, 2.394, 21.388], [9.533, 0.848, 15.47], [4.957, 2.656, 15.786], [3.048, 1.82, 13.509], [9.961, 4.558, 13.465], [9.551, 2.875, 15.712], [3.612, 8.112, 13.368], [2.935, 9.288, 14.948], [3.75, 6.265, 13.821], [8.172, 7.736, 17.172], [6.76, 2.477, 15.628], [10.057, 5.21, 11.205], [-0.041, 9.603, 15.209], [6.988, 2.206, 17.685], [0.21, 2.766, 13.0], [1.503, 7.492, 10.534], [8.103, 6.082, 19.26], [3.261, 0.076, 17.039]]}, "run_times": ["melt and quench of 2 cells with the learned potential PET-MAD, 64 runs (161 atoms): 2,047 to 5,762 s each on 4 vCPUs (AMD EPYC, Intel Xeon).", "r²SCAN relaxation, 128 runs (161 atoms): 95 to 1,109 s each on 16 vCPUs (AMD EPYC, Intel Xeon).", "HSE06 single point, 4 runs (161 atoms): 437 to 727 s each on 16 vCPUs (AMD EPYC, Intel Xeon)."]}